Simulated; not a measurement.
{"property": "capture of carriers at a defect's level", "host": "θ-Al₂O₃", "formula": "Al2O3", "space_group": "C2/m", "defect": "a vacancy of Al", "symbol": "v_Al", "level": "(-2/-3)", "lies_on": "site 1 of Al's 2 kinds (4 O at a mean 1.77 Å in the crystal)", "series": ["Capture at the levels of v_Al in θ-Al₂O₃", "Capture at the (-2/-3) level of v_Al in θ-Al₂O₃, alone and with a neighbouring defect", "Capture at the (-2/-3) level of defects on a site of Al in θ-Al₂O₃", "Capture at the (-2/-3) level of a vacancy on a cation's site, in several hosts"], "method": "Every value is calculated by DFT, and not measured, in our plane-wave PAW DFT code. Each is under its method's name: the screened hybrid HSE06; DD-r²SCAN, which is r²SCAN with a share of 1/ε∞ = 0.332 of unscreened exact exchange; the middle-range hybrid HISS; or plain r²SCAN, whose gap is too narrow. The cell has 190 sites, on r²SCAN's lattice, with one mean-value k-point and smooth cutoffs centred on 510 eV (HSE06 and HISS) and 540 eV (DD-r²SCAN and r²SCAN). Each charge's start came from a search of many sites, shapes and spins in r²SCAN and HSE06, on an earlier build. HSE06 relaxed those starts. To find two states that a downhill path joins, one charge's structure is then given the other charge and relaxed. Each method relaxed both states at those spins, and followed each along the line through the minima, with closed shells kept unpolarised. Lower electronic states were searched for at both minima's structures, and not at the other points. The points take a looser SCF tolerance than the default, which moved a test's energy by under 0.2 meV. Where the carrier leaves its orbital on the defect, the difference of the two curves is extended as a straight line. Levels have Kumagai and Oba's correction (Phys. Rev. B 89, 195205), and count from that method's own band edges. The ions beyond the cell are added, as a second vibration that a point charge displaces, to the relaxation energies, Huang–Rhys factors, light, barriers and cross-sections. Cross-sections follow Alkauskas, Yan and Van de Walle (Phys. Rev. B 90, 075202), on each method's anharmonic curves. All take HSE06's electron–phonon coupling with the bands within 26 meV of the edge, uncorrected for the cell's charge, and a point charge's Sommerfeld factor at HSE06's harmonic mean mass. That analysis is by our own code. There is no spin–orbit coupling, dispersion term, vibrational entropy or narrowing of the gap by vibrations.", "lab_check": {"result": "This kind missed most of the marks that were set before it was compared with measurements. Only its levels passed. The figures are HSE06's, mostly for Si, Ge and GaN, and no gate oxide or silicon nitride was checked.", "levels": "Passed in HSE06 and DD-r²SCAN, and missed in the other two. 55 of 57 were found, and missed by 0.13 eV on average (10% of the gap), and by up to 0.67. DD-r²SCAN's missed by 0.13, HISS's by 0.18 and r²SCAN's by 0.28. Differences within a host missed by 0.14 eV, which is 90% of their mean size, though those over 0.2 eV had the right sign in 93% of pairs. The only three in oxides (Ga₂O₃ and ZnO) were all about 0.4 eV too shallow (34 to 71% of their depth). HSE06's gaps of GaN and AlN are 8% too narrow, and the other hybrids' 5 to 16% too wide. Oxides' gaps may be further off.", "relaxation_energies": "Missed. 20 were too large by 0.17 eV on average (53% of the measured mean), as an offset and not a factor, and the other hybrids' were larger still. In GaN about 0.07 eV of that comes from how the measured ones are defined. Changes within a host were good to 28%, and those over 0.1 eV had the right sign in 96% of pairs. Ten phonon energies were 37% too low, largely as they leave out the ions beyond the cell.", "light": "Missed. All 16 energies were too low, by 0.45 eV on average (17%; DD-r²SCAN's missed by 12% and HISS's by 11%) and by up to 1.3 in ZnO, though changes over 0.2 eV within a host all had the right sign. Ten widths in GaN were within 11% on average, but their order was unreliable.", "cross_sections": "Missed badly. 30 of 44 got a value. The 16 that release under three times their relaxation energy were off by a median factor of 10, and by up to 10⁵. The other 14 were off by a median factor of about 6,000, and by up to 10¹⁰ or more, nearly all too low, as were all 7 at attractive centres.", "barriers": "Missed. The cross-sections' own had a value for only 11, which missed by 0.02 eV on average, or as much as their size. Of the 16 classical barriers on the curves, 8 were under 0.1 eV, and the rest were 0.12 to 2.3 eV. So a high barrier or a small cross-section here doesn't show that the real capture is slow."}, "known_error": "A random sample, of 69 levels of 25 defects, was repeated in HSE06 in a cell about twice as large, at one k-point. In gaps over 2 eV the levels moved by 0.3% of the gap on average, the relaxation energies by 1.5% of their mean and the barriers by 5% of theirs. In narrower gaps those were 1.3%, 7% and 27%, the last mostly in a few cases. Cross-sections typically moved under twofold, but at worst by over 10⁵ (in Ge). By the later, fuller set of those repeats, about one in nine distances between the minima, and one in seven Huang–Rhys factors, moved by 10% or more. Searching 26 crossings in all coordinates changed their barriers by about 20% of their mean, and lowered 5 by over 0.1 eV. In a small cell, VASP's HSE06 repeated 172 sums of the two relaxation energies to 0.3% of their mean in the wider gaps, and to 0.5% in the narrower. In one more it ended in another electronic state, and was 55% higher. A barrier that rests on an extended curve is rough. Searching 61 defects again, with three times the random moves, found a lower state at 7 of their 183 stable charges (4%).", "definitions": "Q is the mass-weighted distance along the straight line from the higher charge's minimum (x = 0) to the lower's (x = 1). A charge's relaxation energy is its energy at the other's structure above its own minimum. Its phonon energy is from the cell's curvature along Q about that minimum, and its Huang–Rhys factor counts the phonons in its relaxation. A barrier on the curves is the least classical energy at which the two states meet, with the carrier at its band's edge. Tunnelling or a crossing off the line can make a real activation energy far lower, and a repulsive centre's field adds to it. Marcus's is (released − λ)²/4λ, for the mean relaxation energy λ, where the two are within twofold. A capture is inverted if it releases more than the final charge's relaxation energy. Light's energies are vertical ones, between the level and that band's edge. They're given where they lie in the gap and both charges keep the carrier on the defect, and don't show that it glows. A width is at half height, for a Gaussian. It takes one vibration along the line for all those in the cell, and so is narrower than they would give wherever soft and stiff ones both take part. A cross-section is for direct capture by many phonons alone, into one final structure, and is the coefficient over √(3kT/m), with the density-of-states mass. It leaves out capture through excited or hydrogen-like states, other vibrations, Auger capture and light, so a real one can be far larger. The carrier is taken to be in its band, though many oxides trap holes by themselves. A host's atom between the sites, with an empty site beside it, has sometimes just swung aside by about 1 Å, with its bonds whole. A small v is a vacancy.", "notes_with_values_in_HSE06_unless_they_name_another_method": ["Some of these results are doubtful; see the notes after them."], "band_gap_eV": {"HSE06": 6.58, "DD-r²SCAN": 8.65, "HISS": 7.84, "r²SCAN": 5.57}, "level_above_valence_band_eV": {"HSE06": 2.41, "DD-r²SCAN": 3.69, "HISS": 3.09, "r²SCAN": 1.58}, "distance_between_the_minima_u½Å": {"HSE06": 1.56, "DD-r²SCAN": 1.56, "HISS": 1.57, "r²SCAN": 1.49}, "longest_move_of_an_atom_Å": {"HSE06": 0.16, "DD-r²SCAN": 0.16, "HISS": 0.16, "r²SCAN": 0.15}, "part_of_each_relaxation_energy_from_ions_beyond_the_cell_eV": 0.37, "states": [{"charge": -2, "net_spin_μB": 1, "structure_in_HSE06": "One Al lies between the sites, with 6 O at 1.84 to 1.96 Å. One Al lies between the sites, with 6 O at 1.81 to 2.08 Å. A 4-fold site of Al is empty, 1.68 Å from the Al and 4.51 Å from the Al. A 4-fold site of Al is empty, 1.80 Å from the Al and 1.93 Å from the Al. A 4-fold site of Al is empty, 4.39 Å from the Al and 1.57 Å from the Al. Those two atoms are 3.05 Å apart.", "relaxation_energy_eV": {"HSE06": 1.38, "DD-r²SCAN": 1.59, "HISS": 1.59, "r²SCAN": 0.91}, "phonon_energy_meV": {"HSE06": 60, "DD-r²SCAN": 63, "HISS": 63, "r²SCAN": 56}, "Huang_Rhys_factor": {"HSE06": 20.0, "DD-r²SCAN": 23.0, "HISS": 23.0, "r²SCAN": 13.0}}, {"charge": -3, "net_spin_μB": 0, "structure_in_HSE06": "One Al lies between the sites, with 6 O at 1.83 to 1.98 Å. One Al lies between the sites, with 6 O at 1.81 to 2.07 Å. A 4-fold site of Al is empty, 1.67 Å from the Al and 4.51 Å from the Al. A 4-fold site of Al is empty, 1.82 Å from the Al and 1.93 Å from the Al. A 4-fold site of Al is empty, 4.40 Å from the Al and 1.57 Å from the Al. Those two atoms are 3.06 Å apart.", "relaxation_energy_eV": {"HSE06": 1.5, "DD-r²SCAN": 1.6, "HISS": 1.61, "r²SCAN": 1.38}, "phonon_energy_meV": {"HSE06": 65, "DD-r²SCAN": 68, "HISS": 68, "r²SCAN": 64}, "Huang_Rhys_factor": {"HSE06": 21.0, "DD-r²SCAN": 22.0, "HISS": 22.0, "r²SCAN": 19.0}}], "electron_capture": {"reaction": "v_Al(-2) + e⁻ → v_Al(-3)", "centre": "repulsive", "energy_released_eV": {"HSE06": 4.17, "DD-r²SCAN": 4.96, "HISS": 4.75, "r²SCAN": 3.99}, "Marcus's_barrier_eV": {"HSE06": 1.29, "DD-r²SCAN": 1.78, "HISS": 1.55, "r²SCAN": 1.76}, "emitted_light_eV": {"HSE06": 2.67, "DD-r²SCAN": 3.36, "HISS": 3.14, "r²SCAN": 2.61}, "its_width_at_0_K_eV": {"HSE06": 0.77, "DD-r²SCAN": 0.8, "HISS": 0.8, "r²SCAN": 0.75}, "absorbed_light_that_frees_the_carrier_eV": {"HSE06": 5.55, "DD-r²SCAN": 6.54, "HISS": 6.34, "r²SCAN": 4.9}, "doubts_on_the_cross_section": "A point charge overstates the repulsion of so heavy or weakly screened a carrier.", "direct_multiphonon_cross_section_at_300_K_cm²": {"HSE06": "under 1e-24", "DD-r²SCAN": "under 1e-24", "HISS": "under 1e-24", "r²SCAN": "under 1e-24"}, "in_HSE06": {"coupling_eV_per_u½Å": 0.0049, "coupling_taken_at": "v_Al(-3)", "Sommerfeld_factor_at_300_K": 5.6e-05}}, "hole_capture": {"reaction": "v_Al(-3) + h⁺ → v_Al(-2)", "centre": "attractive", "energy_released_eV": {"HSE06": 2.41, "DD-r²SCAN": 3.69, "HISS": 3.09, "r²SCAN": 1.58}, "barrier_rests_on_an_extended_curve_in": "HSE06, DD-r²SCAN, HISS and r²SCAN", "Marcus's_barrier_eV": {"HSE06": 0.16, "DD-r²SCAN": 0.69, "HISS": 0.35, "r²SCAN": 0.04}, "emitted_light_eV": {"HSE06": 1.02, "DD-r²SCAN": 2.11, "HISS": 1.5, "r²SCAN": 0.66}, "its_width_at_0_K_eV": {"HSE06": 0.65, "DD-r²SCAN": 0.8, "HISS": 0.8, "r²SCAN": 0.53}, "absorbed_light_that_frees_the_carrier_eV": {"HSE06": 3.91, "DD-r²SCAN": 5.29, "HISS": 4.7, "r²SCAN": 2.96}, "doubts_on_the_cross_section": "A value over 6.5e-15 cm² passes what s-wave scattering allows at 300 K, so it only shows that the capture is very fast.", "direct_multiphonon_cross_section_at_300_K_cm²": {"HSE06": 2.5e-14, "DD-r²SCAN": 7.3e-18, "HISS": 2.9e-15, "r²SCAN": 1.3e-13}, "its_range_among_the_hybrids_in_decades": 3.5, "in_HSE06": {"coupling_eV_per_u½Å": 0.042, "coupling_taken_at": "v_Al(-2)", "Sommerfeld_factor_at_300_K": 120.0, "coefficient_at_300_K_cm³_per_s": 1.1e-07, "cross_section_cm²": {"150 K": 3.7e-14, "450 K": 2.7e-14}, "its_activation_energy_near_300_K_eV": 0.0}}, "agreement_between_methods": {"the_level_lies": {"in the gap's lower half": "HSE06, DD-r²SCAN, HISS and r²SCAN"}, "the_lower_barrier_on_the_curves_is": {"the hole's": "HSE06, DD-r²SCAN, HISS and r²SCAN"}, "the_electron's_capture_is": {"inverted": "HSE06, DD-r²SCAN, HISS and r²SCAN"}, "the_hole's_capture_is": {"inverted": "HSE06, DD-r²SCAN, HISS and r²SCAN"}, "range_of_λ_among_the_hybrids_as_percent_of_its_mean": 10}, "atoms_in_HSE06": {"orbital_that_takes_the_carrier": "By Löwdin's projections at x = 0.5 and one k-point, which can make like atoms differ, it has 81% on O10 (mostly p), and 2% on the half of the atoms that is furthest from the defect.", "bonds_and_near_distances_that_change_most_Å_from_-2_to_-3": ["Al3–O16 1.938 → 2.097", "Al4–O10 1.901 → 1.751", "Al4–O15 1.932 → 2.078", "O10–Al3 1.893 → 1.748", "O14–Al5 2.075 → 1.959", "O13–Al6 2.035 → 1.935", "O10–O5 3.016 → 3.102", "O10–O4 3.012 → 3.095", "O4–O5 2.819 → 2.857"], "shortest_distances_between_a_vacancy's_neighbours_Å": ["O–O 2.62 → 2.61 (2.91 in the perfect crystal)", "O–O 2.78 → 2.77 (2.81 in the perfect crystal)", "O–O 2.78 → 2.78 (2.81 in the perfect crystal)", "O–O 2.79 → 2.79 (2.81 in the perfect crystal)", "O–O 2.80 → 2.80 (2.81 in the perfect crystal)", "O–O 2.81 → 2.83 (2.83 in the perfect crystal)"], "columns": "atom | place at x = 0, in Å from the defect's middle | move to x = 1, in Å | moments at x = 0 and 1, in μB | Bader charges likewise", "nearest_atoms": ["Al1 | 0.54 0.01 -1.40 | 0.00 0.00 -0.01 | 0.00 0.00 | 2.59 2.59", "Al2 | -0.21 -0.01 1.56 | 0.00 0.00 0.00 | 0.00 0.00 | 2.58 2.58", "O1 | 0.22 -1.31 0.01 | 0.00 0.00 0.01 | 0.00 0.00 | -1.73 -1.73", "O2 | 0.22 1.31 0.00 | 0.00 0.00 0.01 | 0.00 0.00 | -1.73 -1.73", "O3 | -1.85 0.00 0.81 | 0.00 -0.01 0.00 | 0.00 0.00 | -1.71 -1.71", "O4 | 0.89 -1.39 -2.54 | 0.02 -0.02 0.03 | 0.01 0.00 | -1.71 -1.71", "O5 | 0.88 1.43 -2.54 | 0.01 0.02 0.03 | 0.01 0.00 | -1.71 -1.71", "O6 | -0.40 1.43 2.70 | -0.01 -0.01 0.00 | 0.00 0.00 | -1.71 -1.71", "O7 | -0.40 -1.45 2.70 | 0.00 -0.01 0.00 | 0.00 0.00 | -1.71 -1.71", "O8 | 1.56 -0.01 2.08 | 0.00 0.00 0.00 | 0.00 0.00 | -1.70 -1.71", "O9 | -1.37 0.00 -1.61 | 0.00 0.00 0.01 | 0.00 0.00 | -1.73 -1.73", "O10 | -0.58 0.01 -4.76 | -0.06 -0.01 -0.02 | 0.83 0.00 | -0.94 -1.67", "O11 | 2.49 0.01 -1.12 | 0.01 0.00 0.01 | 0.00 0.00 | -1.72 -1.72", "O12 | -2.86 -0.01 3.90 | -0.01 0.01 0.00 | 0.00 0.00 | -1.70 -1.70", "Al3 | -0.18 1.52 -5.84 | -0.06 -0.10 0.10 | 0.02 0.00 | 2.59 2.58", "Al4 | -0.17 -1.49 -5.85 | -0.05 0.10 0.10 | 0.02 0.00 | 2.59 2.58", "O13 | -2.02 1.44 -6.40 | -0.03 0.05 -0.07 | 0.03 0.00 | -1.71 -1.74", "O14 | -2.02 -1.44 -6.41 | -0.04 -0.06 -0.08 | 0.03 0.00 | -1.71 -1.74", "Al5 | -1.88 -2.96 -7.81 | 0.01 0.02 0.01 | 0.00 0.00 | 2.59 2.59", "O15 | -0.03 -2.91 -7.16 | -0.01 -0.02 0.01 | 0.00 0.00 | -1.73 -1.73", "O16 | -0.05 2.92 -7.16 | -0.01 0.02 0.01 | 0.00 0.00 | -1.73 -1.73", "Al6 | -1.88 2.91 -7.80 | 0.01 -0.02 0.00 | 0.00 0.00 | 2.59 2.59"]}, "curves_in_HSE06": {"columns": "x | Q in u½Å | the cell's energy in eV above its own minimum, of v_Al(-2) | of v_Al(-3). Brackets mark a point that the curve leaves out, as one charge's electrons are changing their state there or before it, and a dash one that wasn't obtained.", "points": ["-1.56 | -2.44 | 2.611 | 6.863", "-1.15 | -1.80 | 1.404 | 4.908", "-0.75 | -1.18 | 0.600 | 3.326", "-0.36 | -0.57 | 0.139 | 2.055", "0.00 | 0.00 | 0.000 | 1.136", "0.25 | 0.39 | 0.066 | 0.652", "0.50 | 0.78 | 0.266 | 0.296", "0.75 | 1.17 | 0.596 | 0.076", "1.00 | 1.56 | 1.018 | 0.000", "1.34 | 2.10 | (1.559) | 0.150", "1.68 | 2.63 | (2.075) | 0.614", "2.01 | 3.15 | – | 1.417", "2.35 | 3.67 | – | 2.621"]}, "host_crystal": {"primitive_cell_Å": ["0.0000 2.9100 0.0000", "-1.3533 0.0000 5.4554", "5.9045 -1.4550 -0.0128"], "supercell_matrix": [[4, -1, 0], [1, -1, -2], [3, 2, 1]], "nearest_image_Å": 12.9, "means_over_directions_in_r²SCAN": {"optical_permittivity": 3.01, "static_permittivity": 8.41, "mean_longitudinal_optical_phonon_meV": 105}, "masses_of_one_band_and_valley_in_HSE06": {"electron": {"density_of_states": 0.38, "harmonic_mean": 0.38}, "hole": {"density_of_states": 6.6, "harmonic_mean": 4.1}}}, "notes_on_the_results": {"notes_with_values_in_HSE06_unless_they_name_another_method": ["In HSE06, DD-r²SCAN, HISS and r²SCAN the charge correction of v_Al(-3) is large or fits poorly, so the level is less sure."]}, "run_times": ["HSE06 relaxation and search for lower electronic states in our DFT code, 3 runs (189 atoms): 16 to 24 s each on one H100.", "HSE06 in our DFT code: both charges' relaxations, the points of both curves, and the searches for lower electronic states (189 atoms): 152 s on one H100.", "HSE06 relaxation of the perfect supercell, and band edges in the primitive cell, in our DFT code (190 atoms): 13 s on one H100.", "HSE06 electron–phonon couplings with the band edges in our DFT code (189 atoms): 127 s on one H100.", "DD-r²SCAN in our DFT code: both charges' relaxations, the points of both curves, and the searches for lower electronic states (189 atoms): 203 s on one H100.", "DD-r²SCAN relaxation of the perfect supercell, and band edges in the primitive cell, in our DFT code (190 atoms): 14 s on one H100.", "HISS in our DFT code: both charges' relaxations, the points of both curves, and the searches for lower electronic states (189 atoms): 179 s on one H100.", "HISS relaxation of the perfect supercell, and band edges in the primitive cell, in our DFT code (190 atoms): 23 s on one H100.", "r²SCAN in our DFT code: both charges' relaxations, the points of both curves, and the searches for lower electronic states (189 atoms): 671 s on 32 vCPUs (AMD EPYC 9755).", "r²SCAN relaxation of the perfect supercell, and band edges in the primitive cell, in our DFT code (190 atoms): 19 s on 32 vCPUs (AMD EPYC)."]}